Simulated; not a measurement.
{"material": "TiSi on BAs(110)", "family": "semiconductors under one contact", "design": {"semiconductor": "BAs", "face": "(110)", "contact": "TiSi"}, "name": "TiSi on BAs(110)", "semiconductor": "BAs", "semiconductor_face": "(110)", "contact": "TiSi", "contact_structure": "FeB type", "contact_space_group": "Pnma", "spin": "none, so any magnetic order is left out", "terminating_element": null, "segregated_element": null, "method": "Periodic cells of alternating semiconductor and contact, each with two interfaces and its own orientation of the contact, which takes the strain. The learned potential PET-MAD chose each cell's endings and arrangement. Our DFT code then relaxed all but the semiconductor's middle in r²SCAN (PAW, 480 eV). A barrier joins r²SCAN's Fermi level to the bulk's HSE06 band edges through the electrostatic potential in that middle, with spin–orbit coupling in the valence edge. It and the interface energy are means of the cell's two interfaces. The interface energy is against the bulk semiconductor and the strained contact, whose strain energy is the learned potential's, at the chemical potentials given, which are in the middle of any range that is left free, and against the pure element for any added atoms. That with no reservoir has each cell at the potentials that favour it least, of those that the two crystals allow. A relaxation has settled once its forces are under 0.12 eV/Å and the next step promises under 0.03 eV, or once they are under 0.35 eV/Å and two steps have gained under 0.03 eV.", "check_against_measurements": {"summary": "The calculated electron barriers were compared with 84 published values, for cleanly laid metals and a few silicides on 16 semiconductors, and their difference between two semiconductors under one contact was 0.42 eV off (root mean square), or 0.38 eV without two partly finished cases. Diamond, SiC, GaN and ZnO were then set aside, as their barriers had been 0.6 to 1.2 eV off in separate checks of changing the contact, and on the other eleven it was 0.30 eV off, against 0.58 eV for predicting none, with barriers that were 0.16 eV too low on average, and nearly 0.4 eV on ZnS, ZnTe and CdTe. The difference between two contacts on one III–V crystal was worse than predicting none, and so was that between two nitrides or other such compounds on Si or Ge. On Ge, counting a later comparison, six of the seven contacts that were calculated under 0.35 eV measure 0.49 to 0.60. The ordered alloys, InAs, GaSb, AlSb, AlP, BP, BAs, BeTe, CdSe, the polar faces of CdS, compound contacts on any of these but Si and Ge, hole barriers, interface energies and the effect of changing the face are unchecked.", "properties": {"electron barrier": {"bar": "missed, with an error in a change of 0.42 eV, against a bar of 0.40 and 1.50 for predicting no change, once two partly finished cases are counted", "least_change_taken_as_resolved": "0.45 eV"}}, "failed": {"a barrier's change between two contacts on one III–V crystal": "an error in a change of 0.22 eV, against a bar of 0.40 and 0.17 for predicting no change", "a barrier's change between two nitrides or other such compounds on Si or Ge": "an error in a change of 0.36 eV, against a bar of 0.40 and 0.26 for predicting no change"}}, "notes": ["arsenic's chemical potential is against its layers as r²SCAN relaxed them, which lie much further apart than in grey arsenic", "every interface is clean and at 0 K; the search lets the outer 3 to 4 Å of each crystal mix, which for a reactive metal can take up most or all of the contact, as that may be only 11 Å thick", "the search is short and can miss the lowest arrangement, and the barriers have no image lowering or band bending", "the k-mesh is shifted to leave out the zone's centre, so states at a band's very edge aren't sampled; a negative barrier means that the Fermi level lies in the band, and its size is rough", "VASP supplied the band edges' small steps from the k-mesh to the true extrema, and the spin–orbit shift"], "caution": "Some of these results are doubtful; see the notes after them.", "electron_barrier_eV": 1.21, "hole_barrier_eV": 0.55, "hse06_band_gap_eV": 1.76, "interface_energy_J_per_m2": -0.02, "interface_energy_with_no_reservoir_J_per_m2": 0.88, "values_are": "means over the cells", "cells_without_a_result": 0, "barrier_standard_error_eV": 0.14, "barrier_standard_error_is": "from the 0.14 eV by which such a contact's cells usually scatter", "chemical_potentials_against_the_elements_eV": {"B": -0.1, "As": -0.1, "Ti": -0.8, "Si": -0.8}, "cells": [{"contact_face": "(100)", "contact_strains_percent": [-4.1, -6.8], "area_angstrom2": 32.4, "formula": "As24B20Si16Ti20", "electron_barrier_eV": 1.21, "hole_barrier_eV": 0.55, "interface_energy_J_per_m2": -0.02, "k_mesh": [6, 6, 1], "largest_force_eV_per_angstrom": 0.055, "relaxation_settled": true, "thickest_mixed_layer_angstrom": 0.0, "contact_atoms": 36, "contact_atoms_over_3.6_angstrom_from_the_semiconductors": 24, "structure_from_the_learned_potential": {"lattice_angstrom": [[3.384, 4.786, 0.0], [-3.384, 4.786, 0.0], [-0.001, -0.001, 34.723]], "species": ["Si", "Si", "Si", "Si", "Ti", "Ti", "Ti", "Ti", "As", "As", "As", "As", "B", "B", "B", "As", "B", "As", "B", "As", "B", "As", "B", "As", "B", "As", "B", "As", "B", "As", "B", "As", "B", "As", "B", "As", "B", "As", "B", "As", "B", "As", "As", "As", "B", "B", "B", "B", "As", "As", "As", "As", "Ti", "Ti", "Ti", "Ti", "Si", "Si", "Si", "Si", "Ti", "Ti", "Ti", "Ti", "Si", "Si", "Si", "Si", "Ti", "Ti", "Ti", "Ti", "Si", "Si", "Si", "Si", "Ti", "Ti", "Ti", "Ti"], "cartesian_positions_angstrom": [[1.693, 2.426, -11.674], [-1.692, 2.426, -11.674], [0.0, 8.604, -10.934], [0.0, 3.818, -10.934], [0.002, 1.329, -10.221], [0.002, 6.116, -10.221], [1.691, 3.623, -8.99], [-1.693, 3.623, -8.99], [1.693, 5.994, -8.366], [-1.691, 5.994, -8.366], [0.002, 3.592, -6.793], [0.002, 8.378, -6.792], [1.695, 2.384, -6.696], [-1.689, 2.384, -6.696], [-3.382, 4.797, -5.096], [-1.69, 5.971, -5.048], [0.002, 4.797, -5.096], [1.694, 5.971, -5.048], [-1.692, 7.18, -3.384], [0.0, 8.376, -3.384], [-1.692, 2.393, -3.384], [0.0, 3.59, -3.384], [-3.384, 4.786, -1.692], [-1.692, 5.983, -1.692], [0.0, 4.786, -1.692], [1.692, 5.983, -1.692], [1.692, 2.393, 0.0], [0.0, 8.376, 0.0], [-1.692, 2.393, 0.0], [0.0, 3.59, 0.0], [-3.384, 4.786, 1.692], [-1.692, 5.983, 1.692], [0.0, 4.786, 1.692], [1.692, 5.983, 1.692], [-1.692, 7.18, 3.384], [0.0, 8.376, 3.384], [-1.692, 2.393, 3.384], [0.0, 3.59, 3.384], [-3.387, 4.786, 5.069], [-1.694, 5.983, 5.084], [-0.001, 4.786, 5.069], [1.691, 5.985, 5.085], [-0.002, 3.58, 6.74], [-0.004, 8.366, 6.74], [-1.695, 2.406, 6.792], [1.689, 2.404, 6.791], [-0.004, 4.778, 8.39], [-0.004, 9.564, 8.39], [-1.697, 5.986, 8.487], [1.688, 5.985, 8.487], [-0.004, 3.596, 10.059], [-0.004, 8.383, 10.059], [-0.008, 6.012, 10.678], [-0.008, 1.226, 10.678], [-1.696, 3.721, 11.909], [1.688, 3.721, 11.909], [-1.698, 6.209, 12.622], [1.687, 6.209, 12.622], [-0.005, 0.03, 13.362], [-0.005, 4.817, 13.362], [-0.004, 2.512, 14.276], [-0.004, 7.298, 14.276], [1.688, 4.903, 15.218], [-1.697, 4.903, 15.218], [1.688, 2.393, 16.174], [-1.696, 2.393, 16.174], [-0.004, 3.852, 16.775], [-0.004, 8.639, 16.775], [-0.003, 1.344, 17.753], [-0.003, 6.131, 17.753], [1.689, 3.74, 18.658], [-1.695, 3.74, 18.658], [-1.695, 6.249, 19.636], [1.69, 6.249, 19.636], [-0.002, 4.789, 20.237], [-0.002, 0.002, 20.237], [-0.002, 2.512, 21.192], [-0.002, 7.299, 21.192], [1.691, 4.906, 22.134], [-1.694, 4.906, 22.134]]}, "structure_relaxed_in_r2scan": {"lattice_angstrom": [[3.384, 4.786, 0.0], [-3.384, 4.786, 0.0], [-0.005, -0.007, 34.717]], "species": ["Si", "Si", "Si", "Si", "Ti", "Ti", "Ti", "Ti", "As", "As", "As", "As", "B", "B", "B", "As", "B", "As", "B", "As", "B", "As", "B", "As", "B", "As", "B", "As", "B", "As", "B", "As", "B", "As", "B", "As", "B", "As", "B", "As", "B", "As", "As", "As", "B", "B", "B", "B", "As", "As", "As", "As", "Ti", "Ti", "Ti", "Ti", "Si", "Si", "Si", "Si", "Ti", "Ti", "Ti", "Ti", "Si", "Si", "Si", "Si", "Ti", "Ti", "Ti", "Ti", "Si", "Si", "Si", "Si", "Ti", "Ti", "Ti", "Ti"], "cartesian_positions_angstrom": [[1.694, 2.456, -11.705], [-1.691, 2.456, -11.705], [0.002, 8.613, -10.938], [0.002, 3.826, -10.938], [0.002, 1.345, -10.244], [0.002, 6.131, -10.244], [1.694, 3.641, -8.983], [-1.691, 3.641, -8.983], [1.694, 6.004, -8.365], [-1.69, 6.004, -8.365], [0.002, 3.59, -6.791], [0.002, 8.377, -6.79], [1.694, 2.374, -6.691], [-1.69, 2.374, -6.691], [-3.382, 4.786, -5.084], [-1.69, 5.967, -5.042], [0.002, 4.785, -5.084], [1.694, 5.967, -5.042], [-1.692, 7.18, -3.384], [0.0, 8.376, -3.384], [-1.692, 2.393, -3.384], [0.0, 3.59, -3.384], [-3.384, 4.786, -1.692], [-1.692, 5.983, -1.692], [0.0, 4.786, -1.692], [1.692, 5.983, -1.692], [1.692, 2.393, 0.0], [0.0, 8.376, 0.0], [-1.692, 2.393, 0.0], [0.0, 3.59, 0.0], [-3.384, 4.786, 1.692], [-1.692, 5.983, 1.692], [0.0, 4.786, 1.692], [1.692, 5.983, 1.692], [-1.692, 7.18, 3.384], [0.0, 8.376, 3.384], [-1.692, 2.393, 3.384], [0.0, 3.59, 3.384], [-3.385, 4.784, 5.063], [-1.693, 5.981, 5.079], [-0.001, 4.784, 5.064], [1.691, 5.981, 5.079], [-0.001, 3.575, 6.728], [-0.001, 8.362, 6.728], [-1.694, 2.394, 6.774], [1.692, 2.393, 6.774], [-0.002, 4.766, 8.378], [-0.002, 9.553, 8.378], [-1.694, 5.983, 8.48], [1.69, 5.983, 8.48], [-0.003, 3.61, 10.052], [-0.003, 8.396, 10.052], [-0.003, 6.033, 10.672], [-0.004, 1.246, 10.672], [-1.695, 3.735, 11.931], [1.689, 3.735, 11.931], [-1.696, 6.216, 12.626], [1.689, 6.216, 12.626], [-0.003, 0.058, 13.394], [-0.003, 4.845, 13.394], [-0.003, 2.532, 14.273], [-0.003, 7.318, 14.273], [1.689, 4.911, 15.28], [-1.696, 4.911, 15.28], [1.689, 2.406, 16.171], [-1.696, 2.406, 16.171], [-0.003, 3.844, 16.805], [-0.003, 8.63, 16.805], [-0.003, 1.346, 17.71], [-0.003, 6.132, 17.71], [1.689, 3.738, 18.697], [-1.695, 3.738, 18.697], [-1.695, 6.236, 19.603], [1.689, 6.236, 19.603], [-0.003, 4.799, 20.236], [-0.003, 0.012, 20.236], [-0.003, 2.517, 21.127], [-0.003, 7.303, 21.127], [1.689, 4.923, 22.133], [-1.696, 4.923, 22.133]]}}], "notes_on_the_results": {"notes": ["in cell 1 the two interfaces together are rich in the semiconductor's anions, as the search could choose among a face's endings and add atoms; a real contact with fewer to draw on could have another barrier", "a negative interface energy may mean that the two crystals gain by reacting, or may come from where a free chemical potential was put in its range. The barrier is that of the arrangements found, and another search could give a different one", "the search could add or remove atoms at the chemical potentials given, as if from a reservoir, and the interface energy includes what that gained; had the two crystals been their only source, with pure elements left over, the same cells would give 0.88 J/m², or less if those elements reacted in turn"]}, "run_times": ["structure search with the learned potential PET-MAD, 3 runs (80 to 161 atoms): 472 to 875 s each on 16 vCPUs (AMD EPYC).", "r²SCAN relaxation in our DFT code (80 atoms): 59 s on 16 vCPUs (AMD EPYC).", "r²SCAN single point in our DFT code (80 atoms): 217 s on 16 vCPUs (AMD EPYC)."]}